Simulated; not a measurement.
{"property": "local vibrational modes of a defect", "host": "Hf₀.₅Zr₀.₅O₂ in hafnia's polar orthorhombic form, with Hf and Zr in alternate (001) planes", "formula": "HfZrO4", "defect": "Si on a site of Hf paired with W on a site of Hf", "symbol": "Si_Hf–W_Hf", "charge": "+1", "space_group_of_the_host": "Pc", "series": ["Local modes of Si on a site of Hf paired with another defect, in Hf₀.₅Zr₀.₅O₂ in hafnia's polar orthorhombic form, with Hf and Zr in alternate (001) planes", "Local modes of Si_Hf–W_Hf in Hf₀.₅Zr₀.₅O₂ in hafnia's polar orthorhombic form, with Hf and Zr in alternate (001) planes, by charge", "Local modes of Si_Hf–W_Hf(+1) across hosts"], "method": "Every value is calculated by DFT, and not measured, in the plane-wave PAW program VASP 6.6.1, and is in the meta-GGA r²SCAN unless it's under another method's name. The cell has 144 sites, on the lattice of r²SCAN in our DFT code, with one mean-value k-point, a cutoff of 500 eV and the PAW files Hf_sv_GW, O_GW_new, Si, W_sv_GW and Zr_sv_GW. Its charge has a uniform background, and its forces no correction for that. Each run began with a rough one in PBEsol, from neutral atoms, whose mismatch in charge can set off a BRMIX warning there. The form and spin that it starts from were the lowest at this charge in HSE06, in a search of many sites, shapes and spins in our DFT code, on an earlier build, in which this charge is stable for some Fermi levels. That leaves out states whose carrier spreads into the host's bands. Such a search misses a lower form in about 4% of cases. r²SCAN relaxed that start, and moved the light atom (Si#1) by ±0.02 Å along three axes. The other force constants began as the perfect supercell's in r²SCAN, with guessed springs for new bonds. Those that a local mode needs were then calculated, by further moves along it, until at least 95% of it lay along calculated moves. That analysis is by our own code. To compare methods, r²SCAN, the screened hybrid HSE06 and the GGAs PBEsol and RPBE were each set to relax the defect in a cell of 96 sites with one k-point, and to move it there along the highest of those modes, up to three (only the highest of a degenerate set), allowing for a small change in their shape. All keep that one lattice. Each method's own would change its values. There is no dispersion term, spin–orbit coupling, temperature or zero-point expansion of the lattice.", "lab_check": "For modes of heavier atoms, r²SCAN passed a check against 45 measured lines in semiconductors, with none in an oxide. It found no mode for one. Its harmonic values of the rest were 2.0% off on average and 9% at worst, and its changes between defects in one host were 8% off, with the right sign in 269 of the 270 that were over 3%. HSE06 was about 2% off, and PBEsol and RPBE 3 to 4% too low. Over both H and heavier atoms, 45 isotope shifts were 4.6% off. Most of the measured lines were read in abstracts, reviews and tables, and no mode in a gap of the host's bands was among them.", "known_error": "Most defects' modes in such crystals differ by under 3% between this cell and a smaller one. But among those for which the smaller was given up, as here, they differed by up to 15%, and no cell larger than this one was tried. Harder PAW files at 950 eV changed 115 defects' modes by 0.5% on average and 7% at most. Moving every atom changed three defects' by at most 0.2%. A mode near a band's edge can count as local in one cell and not in another, and one can be missed if it's weakly localised, above all in a gap, or if it lies mostly on a displaced neighbour. Under 1,000 cm⁻¹ HSE06's values, which come from its forces, are now and then rough. ", "definitions": "A local mode here lies outside the perfect crystal's phonon bands (over 1% above their top, or in a gap and 2.5% clear of them), and has at least 30% of its kinetic energy on the light atoms and their neighbours. The defect's other atoms may have modes of their own, which are given apart, and only where they were calculated and lie over 2% above the bands. The point group is that of the atoms within about 3 Å of the defect, to 0.05 Å. Modes that it makes degenerate are given as one, at their mean, since the cell's shape and its k-points can split them, and can lower the point group too. Wavenumbers are harmonic unless they're called anharmonic, and are for each element's commonest isotope. Whether a mode shows in infrared absorption or Raman scattering isn't calculated. A light atom's force constants and own wavenumbers are with every other atom held, along its three principal axes, and aren't lines of a spectrum. Its quartiles are those of the wavenumbers among which its kinetic energy along that axis is shared once all atoms move. Inside the host's bands these are rough, since they rest mostly on the perfect crystal's force constants, and are no sharp lines. A small v is a vacancy.", "notes": ["A smaller cell, of 96 sites, was tried first and given up. A light atom's bond came out 1.2% off the search's."], "structure_in_r²SCAN": {"shape": "One Si lies 0.63 Å from a 7-fold site of Hf, with 4 O at 1.64 to 1.69 Å. One W lies on a 7-fold site of Hf, with 7 O at 1.88 to 2.32 Å. Those two atoms are 4.14 Å apart.", "point_group": "C1", "atoms_Å": {"Si#1": "0.000 0.000 0.000", "O#2": "-1.186 0.970 -0.595", "O#3": "1.410 0.663 -0.594", "O#4": "0.150 0.419 1.619", "O#5": "0.279 -1.390 -0.928", "W#6": "-3.006 -2.837 0.207", "O#7": "-2.284 -1.827 -1.199"}, "largest_force_left_eV/Å": 0.008}, "electrons_in_r²SCAN": {"net_spin_μB": 1, "moments_in_the_atoms'_spheres_μB": {"W#6": 0.79}, "least_gap_within_one_spin_at_the_k_point_eV": 0.8, "energies_of_other_net_spins_above_it_unrelaxed_with_96_sites_and_one_k_point_eV": {"3 μB": 3.8}}, "top_of_the_host's_phonon_bands_in_r²SCAN": "784 cm⁻¹, from the force constants of a perfect cell of 144 sites. Those lack the long-range field of the longest longitudinal optical waves, which may lie higher, or in a gap. Without that field a gap among the optical bands can also close, and a mode in it then isn't listed.", "local_modes": [{"r²SCAN_wavenumber_cm⁻¹": 887, "degeneracy": 1, "lies": "13% above the host's phonon bands", "shares_of_its_kinetic_energy": {"O#3": 0.36, "Si#1": 0.28, "O#2": 0.18, "O#5": 0.11}, "moves_for_a_longest_of_1": {"Si#1": "-0.62 0.24 0.09", "O#2": "0.54 -0.40 0.25", "O#3": "0.79 0.61 -0.10", "O#5": "-0.05 -0.48 -0.25", "O#7": "0.04 -0.04 -0.01"}, "changes_of_bonds_with_those_moves": {"Si#1–O#2": -1.27, "Si#1–O#3": 1.4, "Si#1–O#4": -0.11, "Si#1–O#5": 0.86}, "isotopes_in_r²SCAN": [{"change": "³⁰Si in place of ²⁸Si at Si#1", "wavenumber_cm⁻¹": 880, "shift_cm⁻¹": -6.7}], "by_method_with_96_sites_and_one_k_point_cm⁻¹": {"r²SCAN": 897, "HSE06": 908, "PBEsol": 860, "RPBE": 836}, "methods'_range_as_%_of_their_mean": 8.2}, {"r²SCAN_wavenumber_cm⁻¹": 878, "degeneracy": 1, "lies": "12% above the host's phonon bands", "motion": "It mainly stretches O#2–Si#1.", "shares_of_its_kinetic_energy": {"O#2": 0.43, "O#3": 0.31, "Si#1": 0.15, "O#5": 0.05}, "moves_for_a_longest_of_1": {"Si#1": "0.15 -0.32 0.26", "O#2": "-0.75 0.57 -0.34", "O#3": "0.65 0.53 -0.07", "O#4": "-0.01 0.06 0.09", "O#5": "-0.09 -0.27 -0.16", "O#7": "-0.01 0.04 -0.05"}, "changes_of_bonds_with_those_moves": {"Si#1–O#2": 1.39, "Si#1–O#3": 0.87, "Si#1–O#5": 0.14}, "isotopes_in_r²SCAN": [{"change": "³⁰Si in place of ²⁸Si at Si#1", "wavenumber_cm⁻¹": 873, "shift_cm⁻¹": -5.6}], "by_method_with_96_sites_and_one_k_point_cm⁻¹": {"r²SCAN": 888, "HSE06": 896, "PBEsol": 854, "RPBE": 842}, "methods'_range_as_%_of_their_mean": 6.2}, {"r²SCAN_wavenumber_cm⁻¹": 818, "degeneracy": 1, "lies": "4% above the host's phonon bands, but so near them that the longest longitudinal optical waves, which the cell lacks, may reach it", "shares_of_its_kinetic_energy": {"Si#1": 0.35, "O#4": 0.27, "O#5": 0.12, "O#7": 0.06, "O#3": 0.05}, "moves_for_a_longest_of_1": {"Si#1": "-0.19 -0.43 -0.72", "O#2": "0.08 -0.01 0.09", "O#3": "0.34 0.25 -0.02", "O#4": "0.06 0.28 0.96", "O#5": "0.04 0.53 0.40", "O#7": "-0.22 -0.21 0.38"}, "changes_of_bonds_with_those_moves": {"Si#1–O#2": -0.24, "Si#1–O#3": 0.47, "Si#1–O#4": 1.82, "Si#1–O#5": -1.37}, "isotopes_in_r²SCAN": [{"change": "³⁰Si in place of ²⁸Si at Si#1", "wavenumber_cm⁻¹": 810, "shift_cm⁻¹": -8.3}, {"change": "¹⁸O in place of ¹⁶O at O#4", "wavenumber_cm⁻¹": 809, "shift_cm⁻¹": -9.1}], "by_method_with_96_sites_and_one_k_point_cm⁻¹": {"r²SCAN": 840, "HSE06": 857, "PBEsol": 808, "RPBE": 782}, "methods'_range_as_%_of_their_mean": 9.1}], "modes_above_the_bands_on_the_defect's_other_atoms": [{"r²SCAN_wavenumber_cm⁻¹": 805, "atom_with_the_largest_share": "O (52%), 3.2 Å from the nearest light atom, with W at 1.88 Å, Zr at 2.08 Å, Zr at 2.16 Å, O at 2.37 Å, O at 2.41 Å and O at 2.50 Å"}], "light_atoms_in_r²SCAN": [{"atom": "Si#1", "neighbours_Å": {"O#2": 1.644, "O#3": 1.668, "O#4": 1.679, "O#5": 1.694}, "principal_axes": [{"axis": "0.65 -0.61 -0.45", "force_constant_eV/Å²": 40.6, "own_wavenumber_cm⁻¹": 628, "quartiles_cm⁻¹": [340, 580, 820]}, {"axis": "0.59 0.03 0.81", "force_constant_eV/Å²": 37.5, "own_wavenumber_cm⁻¹": 604, "quartiles_cm⁻¹": [340, 510, 820]}, {"axis": "0.48 0.79 -0.38", "force_constant_eV/Å²": 27.1, "own_wavenumber_cm⁻¹": 513, "quartiles_cm⁻¹": [240, 400, 690]}]}], "bonds_by_method_with_96_sites_and_one_k_point_Å": {"mean from Si#1 to O#2, O#3, O#4 and O#5": {"r²SCAN": 1.665, "HSE06": 1.659, "PBEsol": 1.68, "RPBE": 1.697}}, "host_crystal": {"primitive_cell_Å": ["0.0000 5.0511 0.0000", "-0.0077 0.0000 5.0781", "5.2654 0.0000 -0.0080"], "supercell_matrices": {"144 sites": [[-2, 1, -1], [1, -2, -1], [-1, -2, 1]], "96 sites": [[0, 0, 2], [1, 2, 0], [-2, 0, 1]]}}, "run_times": ["r²SCAN relaxation, force constants and local modes, in VASP, in the small cell (96 atoms): 27,843 s on 16 vCPUs (AMD EPYC).", "r²SCAN relaxation, force constants and local modes, in VASP, in the main cell (144 atoms): 11,674 s on 32 vCPUs (Intel Xeon).", "r²SCAN relaxation and displacements, in VASP, in the small cell (96 atoms): 10,377 s on 16 vCPUs (AMD EPYC).", "HSE06 relaxation and displacements, in VASP, in the small cell (96 atoms): 39,422 s on 32 vCPUs (Intel Xeon).", "PBEsol relaxation and displacements, in VASP, in the small cell (96 atoms): 2,949 s on 16 vCPUs (Intel Xeon).", "RPBE relaxation and displacements, in VASP, in the small cell (96 atoms): 5,307 s on 16 vCPUs (Intel Xeon).", "r²SCAN single point at another spin, in VASP, in the small cell (96 atoms): 495 s on 16 vCPUs (Intel Xeon)."]}